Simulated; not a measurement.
{"subject": "Diffusion of one Cr adatom on bare InP(110)", "series": ["Adatoms on bare InP(110), in which the adatom changes", "Cr adatoms on bare faces of compounds and semiconductors, in which the substrate changes"], "substrate": "The cell has In₃₀P₃₀ and one adatom, in 12.49 × 11.77 Å at 90°, and is 24.3 Å high. The slab was cut from the bulk crystal, with 5 atomic layers and a bare, relaxed back. The lowest 2 are held. Its lattice constants are r²SCAN+rVV10's. The clean slab was relaxed in each semilocal method, also from one random shake, which found nothing lower by over 0.02 eV.", "method": {"r²SCAN+rVV10": "Plane-wave PAW in the DFT code, with a cutoff of 510 eV (the middle of a smooth one), 2 × 2 k-points shifted off Γ, Gaussian smearing of 0.01 eV extrapolated to zero, and a dipole correction. Spin is collinear, with a free moment. Each site and saddle is converged to 0.03 eV/Å on DFT's own forces, and each saddle's DFT curvature along its path is negative or nearly zero, unless a doubt says otherwise. Forces had an SCF tolerance of 1e-6 eV an atom, which is looser than the default. Each energy had the default, and the program's search for lower electronic states.", "rev-vdW-DF2": "Converged in the same way in the same cell, with a cutoff of 420 eV. r²SCAN+rVV10's points didn't give its barriers, so it had a search of its own, from those paths.", "PBEsol": "Converged in the same way in the same cell, with a cutoff of 420 eV. r²SCAN+rVV10's points didn't give its barriers, so it had a search of its own, from those paths.", "HSE06+D3(BJ)": "Single points on r²SCAN+rVV10's structures, at 420 eV, with the search for lower electronic states. D3 has its published weights, under which its coefficients can jump along a path, so the barriers are HSE06's without it. Only each route's highest saddle was repeated.", "search": "The learned potential PET-OMat-S v1.0.0, corrected to this case's 222 r²SCAN+rVV10 points, proposed the structures. From 17 unlike places it found 6 sites and traced 21 paths between sites. Exchange with the surface's atoms isn't covered. Every energy here is DFT's, but which sites a saddle joins, and the stability of each point in other directions, rest on that corrected potential. Its last rounds also let routes stop at minima beneath the surface that lie above the lowest site, and those then count among its sites.", "left_out": "The energies have no zero-point or thermal part, and no spin–orbit coupling. The cell is neutral, and the surface has no defects but those named."}, "known_errors": ["Against 87 measured barriers on flat faces, mostly of metals, r²SCAN+rVV10's median error is 26% (0.08 eV), more often too high than too low, which misses our mark of 20%. Between cases that share an adatom or a substrate and differ by over 0.1 eV, it has the right order in 169 of 186 pairs, with a mean error of 47% of the mean difference. The measurements have errors too, and those of different laboratories sometimes differ severalfold. Only 9 of them aren't on metals (Ge(001), Si(001), TiO2(110), graphene), and there the median error is 31% (0.09 eV), or 26% in PBEsol.", "Against 26 measured adsorption energies of metal atoms, nearly all on metals, r²SCAN+rVV10's median error is 26% (0.53 eV; always guessing the measured median gives 15%), and it binds too strongly in 21. That misses our mark of 10%.", "A harder search from other starts, begun on another potential, was made for 19 random cases of this sort (4 slower ones, on the less symmetric faces above all, had not ended, and may do worse). It changed 1 of 18 barriers by over 0.03 eV (+0.12 eV), and 3 more had a value in only one of the searches. Rearranged structures are only met by chance, and it met one over 0.1 eV below the usual search's lowest in 4 of those cases. In one its lowest site was 0.1 eV (3%) lower.", "Thicker or wider slabs of this sort weren't tried with an adatom."], "meanings": "An adsorption energy is from the clean slab and the free atom, and is negative where the atom binds. A barrier for hopping is the highest saddle on the lowest route that was found from the adatom's lowest site to a copy of it, less that site's energy. A structure counts as rearranged, and not as a site, if an atom of the slab has left its place, or if the adatom lies over 2 Å below where it would touch the slab from above (by covalent radii).", "doubts": ["Some of these results are doubtful; see the notes after them."], "energies_eV": {"barrier for hopping, in the easiest direction": {"r²SCAN+rVV10": 0.378, "rev-vdW-DF2": 0.396, "PBEsol": 0.444, "HSE06": 0.314}, "adsorption energy": {"r²SCAN+rVV10": -2.269, "rev-vdW-DF2": -2.405, "PBEsol": -2.671, "HSE06+D3(BJ)": -2.127}, "adsorption energy in the rearranged structure": {"r²SCAN+rVV10": -2.683}}, "not_found": ["rev-vdW-DF2 has no barrier for hopping in any other direction, as its search found no stable site or no path for that.", "The barrier for hopping in any other direction isn't given in r²SCAN+rVV10 and HSE06, as r²SCAN+rVV10's lowest route runs beneath the surface, and none on the surface was kept to compare it with. That route's top lies 0.74 and 0.76 eV above the site.", "The barrier for hopping in any other direction isn't given in PBEsol, as PBEsol's lowest route runs beneath the surface, and none on the surface was kept to compare it with. That route's top lies 1.14 eV above the site."], "agreement_between_methods": ["The barrier for hopping spans 0.130 eV among these 4 methods, or 34% of their mean size.", "The adsorption energy spans 0.544 eV among these 4 methods, or 23% of their mean size.", "They agree on the sign of each energy that more than one of them gives."], "routes_in_r²SCAN+rVV10": {"barrier for hopping, in the easiest direction": "The route runs along the [1-10] chains. On the corrected potential the route has 3 moves, of 2.4, 0.2 and 2.4 Å, and advances by (4.2, 0.0) Å. A move of under 0.3 Å is the surface's own rearrangement, such as a dimer's flip."}, "sites_and_saddles_in_r²SCAN+rVV10": {"lowest site": {"nearest_neighbours_A": "1 P at 2.47, 2 P at 2.56, 1 In at 2.75, 2 In at 3.08, 1 In at 3.10", "height_over_the_clean_slab's_outermost_atom_A": -0.13, "most_displaced_atom_of_the_slab": "In, by 0.68 Å", "adatom's_Bader_charge_e": 0.78, "adatom's_Hirshfeld_moment_muB": 3.9, "cell's_moment_muB": 4.0, "highest_filled_and_lowest_empty_level_at_the_sampled_k_points_from_the_vacuum_eV": {"r²SCAN+rVV10": [-4.8, -3.95], "HSE06+D3(BJ)": [-4.85, -3.71]}, "atoms_around_the_adatom_A": "Cr 0.00 0.00 0.00; P 0.00 1.14 -2.19; P -1.98 -1.63 0.05; P 1.98 -1.63 0.05; In 0.00 2.75 0.10; In -2.09 -0.33 -2.25; In 2.09 -0.33 -2.25; In 0.00 -3.05 -0.59"}, "saddle of the hop in the easiest direction": {"energy_over_the_lowest_site_eV": 0.378, "nearest_neighbours_A": "1 P at 2.48, 1 P at 2.49, 1 In at 2.66, 1 In at 2.84", "height_over_the_clean_slab's_outermost_atom_A": -0.09, "most_displaced_atom_of_the_slab": "In, by 0.77 Å", "adatom's_Bader_charge_e": 0.75, "adatom's_Hirshfeld_moment_muB": 4.08, "cell's_moment_muB": 4.0, "highest_filled_and_lowest_empty_level_at_the_sampled_k_points_from_the_vacuum_eV": {"r²SCAN+rVV10": [-4.75, -3.94], "HSE06+D3(BJ)": [-4.82, -3.68]}, "adatom's_rough_share_of_the_motion_along_the_path": 0.74, "atoms_around_the_adatom_A": "Cr 0.00 0.00 0.00; P -0.78 -2.35 -0.07; P 1.22 0.39 -2.14; In 1.55 2.16 0.15; In -0.83 -1.16 -2.45; P -0.73 3.49 0.15; In -2.77 2.24 -0.52; P -2.88 0.36 -2.24; In 1.34 -3.63 -0.58; In 3.30 -1.08 -2.14; P 3.37 -2.36 0.11"}, "saddle of the hop in another direction, whose barrier isn't given": {"energy_over_the_lowest_site_eV": 0.737, "place": "beneath the surface", "nearest_neighbours_A": "1 P at 2.34, 1 P at 2.38, 1 P at 2.56, 1 In at 2.75, 1 In at 2.86, 1 In at 3.15", "height_over_the_clean_slab's_outermost_atom_A": -2.06, "most_displaced_atom_of_the_slab": "In, by 1.60 Å, with its neighbours 1 P at 2.76, 1 P at 3.07, 1 P at 3.10, 1 Cr at 3.15 Å", "adatom's_Bader_charge_e": 0.88, "adatom's_Hirshfeld_moment_muB": 3.63, "cell's_moment_muB": 4.0, "highest_filled_and_lowest_empty_level_at_the_sampled_k_points_from_the_vacuum_eV": {"r²SCAN+rVV10": [-4.96, -4.58], "HSE06+D3(BJ)": [-5.22, -4.21]}, "adatom's_rough_share_of_the_motion_along_the_path": 0.59, "atoms_around_the_adatom_A": "Cr 0.00 0.00 0.00; P 0.96 -2.13 -0.20; P -1.09 0.89 1.92; P -1.02 0.86 -2.19; In 1.15 -0.68 -2.40; In -1.24 2.57 0.01; In 1.07 -1.13 2.73; P 2.80 0.90 2.00; In -3.31 -0.16 1.42; In 2.93 2.23 -0.11; In -1.12 -3.59 -0.21; P -3.21 -2.11 -0.23; In -3.14 -0.63 -2.31; P 0.94 3.85 -0.22; P 3.13 0.90 -2.34"}, "other site 1": {"energy_over_the_lowest_site_eV": 0.049, "nearest_neighbours_A": "1 P at 2.60, 1 In at 2.66, 1 P at 2.67, 1 P at 2.76, 1 P at 2.78, 1 In at 2.81, 1 In at 2.88", "height_over_the_clean_slab's_outermost_atom_A": -0.48, "most_displaced_atom_of_the_slab": "In, by 0.98 Å, with its neighbours 1 P at 2.52, 1 Cr at 2.66, 1 P at 2.76, 1 P at 2.82 Å", "adatom's_Bader_charge_e": 0.82, "adatom's_Hirshfeld_moment_muB": 3.91, "cell's_moment_muB": 4.0, "highest_filled_and_lowest_empty_level_at_the_sampled_k_points_from_the_vacuum_eV": {"r²SCAN+rVV10": [-4.78, -3.85]}, "atoms_around_the_adatom_A": "Cr 0.00 0.00 0.00; P -0.06 2.56 0.44; In 2.31 1.17 0.63; P 1.94 -0.19 -1.82; P -0.09 -2.74 0.30; P -2.10 -0.24 -1.80; In -0.01 -1.83 -2.13; In -2.33 1.68 -0.05"}, "rearranged structure": {"energy_over_the_lowest_site_eV": -0.415, "nearest_neighbours_A": "1 P at 2.35, 1 P at 2.36, 1 P at 2.39, 1 In at 2.92", "height_over_the_clean_slab's_outermost_atom_A": -0.57, "most_displaced_atom_of_the_slab": "In, by 3.00 Å, with its neighbours 1 Cr at 2.92, 2 P at 3.01 Å", "adatom's_Bader_charge_e": 0.91, "adatom's_Hirshfeld_moment_muB": 3.58, "cell's_moment_muB": 4.0, "highest_filled_and_lowest_empty_level_at_the_sampled_k_points_from_the_vacuum_eV": {"r²SCAN+rVV10": [-4.7, -3.76]}, "atoms_around_the_adatom_A": "Cr 0.00 0.00 0.00; P -2.05 1.04 0.50; P 2.05 1.05 0.51; P 0.00 -1.72 -1.66; In -0.01 -2.55 1.42; In 2.08 2.44 -1.59; In -2.08 2.44 -1.60; In 0.00 -0.34 -3.81"}}, "in_the_other_searches": {"rev-vdW-DF2": {"lowest site": {"nearest_neighbours_A": "1 P at 2.55, 1 P at 2.61, 1 P at 2.68, 1 In at 2.68, 1 P at 2.71, 1 In at 2.81, 1 In at 2.88", "size_of_the_adatom's_moment_muB": 3.58}, "saddle of the easiest hop": {"nearest_neighbours_A": "1 P at 2.43, 1 P at 2.45, 1 In at 2.66, 1 In at 2.82", "size_of_the_adatom's_moment_muB": 3.86}}, "PBEsol": {"lowest site": {"nearest_neighbours_A": "1 P at 2.38, 2 P at 2.49, 1 In at 2.73, 2 In at 2.97, 1 In at 3.01", "size_of_the_adatom's_moment_muB": 3.51}, "saddle of the easiest hop": {"nearest_neighbours_A": "1 P at 2.39, 1 P at 2.43, 1 In at 2.63, 1 In at 2.77", "size_of_the_adatom's_moment_muB": 3.8}}}, "clean_surface": {"band_edges_on_a_Γ_centred_2x2_mesh_from_the_vacuum_eV": {"r²SCAN+rVV10": [-5.41, -4.07], "HSE06+D3(BJ)": [-5.6, -3.91]}, "the_same_at_the_k_points_of_the_adatom's_runs,_which_can_miss_the_edges": {"r²SCAN+rVV10": [-5.66, -3.79], "HSE06+D3(BJ)": [-5.86, -3.61]}}, "free_atom": {"moment_muB": {"r²SCAN+rVV10": 6.0, "rev-vdW-DF2": 6.0, "PBEsol": 6.0, "HSE06+D3(BJ)": 6.0}}, "notes_on_the_results": {"doubts": ["The search met a structure in which the atom has gone beneath the surface, or displaced or reacted with its atoms, and which is 0.41 eV lower in r²SCAN+rVV10, 0.62 eV lower in rev-vdW-DF2 and 0.48 eV lower in PBEsol. So any barriers are those of a metastable adatom, and the barrier to that structure, which wasn't calculated, may be lower.", "In PBEsol a path between sites that is lower than the hop leads down into a rearranged structure, on the corrected potential. It wasn't counted as a hop, so the atom may well sink or react before it hops, and no rates are given.", "At the lowest site the atom lies within the top layers, with six or more of their atoms around it, so it is no ordinary adatom.", "The saddle of the hop in another direction lies beneath the surface."]}, "run_times": ["r²SCAN+rVV10 relaxation of a clean slab (60 atoms): 77 s on 16 vCPUs (AMD EPYC).", "search for sites and paths on the learned potential PET-OMat-S v1.0.0 (61 atoms): 316 s on 8 vCPUs (AMD EPYC).", "r²SCAN+rVV10 single points that steer the search in the DFT code, 33 runs (61 atoms): 13 to 39 s each on one H100.", "search for sites and paths on the learned potential PET-OMat-S v1.0.0, corrected to the DFT points so far, 30 runs (61 atoms): 147 to 3,240 s each on 8 vCPUs (AMD EPYC, Intel Xeon).", "r²SCAN+rVV10 points that settle a minimum, and its search for lower states, in the DFT code, 6 runs (61 atoms): 34 to 76 s each on one H100.", "r²SCAN+rVV10 points that settle a saddle, and its search for lower states, in the DFT code, 17 runs (61 atoms): 32 to 248 s each on one H100.", "search for sites and paths on the learned potential PET-OMat-S v1.0.0, corrected to the DFT points so far, 4 runs (61 atoms): 393 to 879 s each on 16 vCPUs (AMD EPYC, Intel Xeon).", "r²SCAN+rVV10 single point of a clean slab, with the search for lower states, in the DFT code (60 atoms): 174 s on 16 vCPUs (Intel Xeon).", "r²SCAN+rVV10 states of a free atom in the DFT code (1 atoms): 31 s on 8 vCPUs (AMD EPYC).", "r²SCAN+rVV10 single point of a clean slab, for its band edges, in the DFT code (60 atoms): 9 s on one H200.", "r²SCAN+rVV10 single points for the adatom's vibrations in the DFT code, 3 runs (61 atoms): 24 to 31 s each on one H100.", "rev-vdW-DF2 relaxation of a clean slab, 2 runs (60 atoms): 17 to 62 s each on 16 vCPUs (AMD EPYC).", "rev-vdW-DF2 single point of a clean slab, with the search for lower states, in the DFT code (60 atoms): 73 s on 16 vCPUs (AMD EPYC).", "rev-vdW-DF2 states of a free atom in the DFT code (1 atoms): 19 s on 8 vCPUs (AMD EPYC).", "rev-vdW-DF2 points that settle a saddle, and its search for lower states, in the DFT code, 7 runs (61 atoms): 32 to 49 s each on one H100.", "rev-vdW-DF2 points that settle a minimum, and its search for lower states, in the DFT code, 4 runs (61 atoms): 33 to 50 s each on one H100.", "rev-vdW-DF2 single points that steer the search in the DFT code, 16 runs (61 atoms): 13 to 35 s each on one H100.", "PBEsol relaxation of a clean slab, 2 runs (60 atoms): 11 to 44 s each on 16 vCPUs (AMD EPYC).", "PBEsol single point of a clean slab, with the search for lower states, in the DFT code (60 atoms): 38 s on 16 vCPUs (AMD EPYC).", "PBEsol states of a free atom in the DFT code (1 atoms): 10 s on 8 vCPUs (AMD EPYC).", "PBEsol points that settle a saddle, and its search for lower states, in the DFT code, 6 runs (61 atoms): 32 to 63 s each on one H100.", "PBEsol points that settle a minimum, and its search for lower states, in the DFT code, 5 runs (61 atoms): 28 to 85 s each on one H100.", "PBEsol single points that steer the search in the DFT code, 14 runs (61 atoms): 10 to 22 s each on one H100.", "HSE06+D3(BJ) single point of a clean slab, with the search for lower states, in the DFT code (60 atoms): 29 s on one H200.", "HSE06+D3(BJ) states of a free atom in the DFT code (1 atoms): 38 s on 8 vCPUs (AMD EPYC 9755).", "HSE06+D3(BJ) single point of a clean slab, for its band edges, in the DFT code (60 atoms): 9 s on one H200.", "HSE06+D3(BJ) single points, with the search for lower states, in the DFT code (61 atoms): 120 s on one H100."]}